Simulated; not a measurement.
{"formula": "GaAs", "space_group": "P6_3mc", "property": "point defect", "of": {"defect": "interstitial Ga"}, "method": {"name": "DD-RSH-CAM supercell at one k-point, with the atoms held where r²SCAN left them after a search in PBEsol, and corrected for its size", "program": "VASP 6.6.1, with our DFT code for the band gap and the permittivities, and pydefect 0.10.1 for the correction", "known_error": "This sort of defect wasn't checked systematically, but donors' levels deeper than 0.1 eV were 0.4 eV from measured ones on average, and anion vacancies' 0.2 eV."}, "notes": ["Charges from +3 to +1 were calculated, in a supercell of 48 atoms whose images lie 10.4 Å apart. There, at one mean-value k-point, away from Γ, VASP relaxed eleven defect structures with PBEsol, and then, with r²SCAN, the best at each charge that the defect held. A relaxation stops, often at its first step in the second functional, once it is predicted to gain under 4 meV more in the first or 8 meV in the second, and that gain is counted. One that runs out of steps may have up to 50 meV left. The size correction (after Kumagai and Oba) uses a static permittivity of 12.7 to 13.4 by axis.", "Only the nearest neighbours are listed, so longer bonds may be left out.", "A shallow level's depth isn't the hybrid's own, since the model takes its mass and permittivity from the study in r²SCAN."], "caution": "Some of these results are doubtful; see the notes after them.", "values": {"host_band_gap_eV": 1.52, "stable_charges": [1, 0], "further_charges_may_be_stable": true, "transition_levels": [{"charges": "+1/0", "above_valence_band_eV": 1.52, "below_conduction_band_eV": 0.0, "kind": "shallow donor"}]}, "structure": {"cell": {"a": 3.994, "c": 6.587}, "sites": [["Ga", "2b", "1/3", "2/3", 0], ["As", "2b", "1/3", "2/3", 0.3739]], "relaxed_in": "r²SCAN", "starting_structure": "a calculated one from the Open Quantum Materials Database"}, "ground_state": {"method": "r²SCAN", "program": "our DFT code", "energy_above_hull_meV_per_atom": 11, "magnetic_order": "none"}, "notes_on_the_results": {"notes": ["VASP then ran DD-RSH-CAM on one of the defect's structures and on the perfect cell, with the atoms held. Those are the states that were stable in r²SCAN or might become so, and the hybrid hasn't tested any other charge. The valence-band top is the perfect cell's highest level, moved by r²SCAN's step from its k-point to the true top, and the gap of 1.5 eV is DD-RSH-CAM's by our DFT code. DD-RSH-CAM's share of exact exchange falls from 100% at short range to 9% at long range, which is the inverse of the crystal's electronic permittivity, and is half way between at 0.4 Å.", "As the Fermi level rises through the gap, the defect's charge goes from +1 to 0. (+1/0) is shallow: no supercell had that charge, and a hydrogen-like model with a calculated band mass of 0.091 free-electron masses binds it by under 0.01 eV. No negative state was found to be stable in the gap.", "Counting from the valence-band top, the study from r²SCAN's energies, in HSE06's gap of 1.3 eV, has (+1/0) shallow, under 0.01 eV from the conduction-band bottom by a hydrogen-like model.", "At a charge of +1, it has 6 As at 2.67 to 3.07 Å and 6 Ga at 2.72 to 3.22 Å.", "No run was made at a charge of 0, so a deeper state there isn't ruled out. No run was made at a negative charge, since the search stops where PBEsol shows no level of the defect's own for more electrons, so such a state isn't ruled out.", "The remaining notes are on the crystal's structure and ground state.", "The crystal lies 11 meV per atom above another structure of this formula, a measured one (COD 9008845) in space group F-43m.", "At its size, the gap in r²SCAN is typically 20 to 40% too narrow, by our tests, and can be under half the real one."]}, "run_times": {"this_property": ["Our DFT code, r²SCAN DFPT permittivity and Born charges with their ground state (4 atoms, 320 k-points, 1,152-point k-mesh for the density and further k-points of its own for the field's response): 5 s on one H100 GPU.", "Our DFT code, RPA@r²SCAN dielectric matrix at one q-point with its ground state (4 atoms, 2×2×2 k-mesh, 817 empty bands, 150 eV screening cutoff): 11 s on 4 vCPUs (AMD EPYC).", "Our DFT code, DD-RSH-CAM single point (4 atoms, 196 k-points): 19 s on 16 vCPUs (AMD EPYC).", "Our DFT code, DD-RSH-CAM's screened stand-in single point with band energies (4 atoms, 196 k-points, bands at 1 k-point): 30 s on 16 vCPUs (AMD EPYC).", "Our DFT code, r²SCAN single point (4 atoms, 144 k-points): 5 s on 4 vCPUs (AMD EPYC).", "Our DFT code, HSE06 single point with band energies (4 atoms, 196 k-points, bands at 1 k-point): 20 s on 16 vCPUs (AMD EPYC).", "Our DFT code, r²SCAN single point with band energies (4 atoms, 320 k-points, bands at 4 k-points): 7 s on 4 vCPUs (AMD EPYC).", "Our DFT code, r²SCAN DFPT Γ-point phonons, permittivity and Born charges with their ground state (4 atoms, 320 k-points, 1,152-point k-mesh for the density and further k-points of its own for the field's response): 88 s on 4 vCPUs (AMD EPYC).", "pydefect, finite-size charge corrections, 15 runs: 2 to 4 s each on 4 vCPUs, summing to 39 s.", "Its runs, timed or not, include those on the perfect crystal, and the semilocal search for the defect's structures."]}}